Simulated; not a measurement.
{"formula": "Sr2Zn3", "space_group": "Cmce", "property": "orbital make-up of the electronic states", "method": {"name": "r²SCAN, with Löwdin's projections of the states", "program": "our DFT code", "known_error": "In our tests on 61 crystals, our DFT code and VASP agreed within 0.05 eV on a centre and 1 point on a share nine times in ten, but another choice of orbitals often changes a share by 10 to 60% of itself, and typically moves a centre by 0.1 eV, or by 0.3 for an early metal's d and 0.7 for a metal's p."}, "notes": ["Our DFT code projects the states on free atoms' orbitals, made orthogonal by Löwdin's method, and our own script averages over energy, so counts and shares are approximate.", "A shell's centre is the mean energy of the middle 80% of its filled states, over all its element's atoms, and its marks are the means around their 10% and 90% points. Its count includes its share of the bonds, so a formally empty shell has one too.", "In our tests against measurement (in arXiv:1505.05245 and arXiv:2007.11150), r²SCAN put the d states of Zn and Cd 1.6 to 3.2 eV too high.", "Energies are from the Fermi level, and states are counted down to −17 eV. A shell may have gaps between its marks, so its centre is a mean and needn't be a level. Weight in a distant band can pull a mark far out, and the centre too.", "Densities of states are of both spins, and are converged to about 5%, except beside narrow peaks and in dips. Those at the Fermi level are averaged over about 0.1 eV, so beside a steep edge they take in its tail.", "The empty d shell of Sr is projected on for the shares, and not for the counts.", "The d shell of Sr is wide enough to take in part of the neighbours' states, so its weight at the Fermi level can be too high."], "caution": "Some of these results are doubtful; see the notes after them.", "values": {"filled_shells": {"Zn 3d": {"electrons_per_atom": 10.0, "centre_eV": -7.25, "lower_mark_eV": -7.6, "upper_mark_eV": -6.9}}, "states_at_the_fermi_level_per_eV_per_atom": 0.54, "mean_states_per_eV_per_atom_in_ranges_from_the_fermi_level": {"−1.5 to 0 eV": 0.49, "−0.3 to 0 eV": 0.74, "0 to 0.3 eV": 0.47, "0 to 1.5 eV": 0.63}, "shares_at_the_fermi_level_percent": {"Sr 4d": 54, "Zn 3d": 1, "the rest": 45}, "states_at_the_fermi_level_per_eV_per_atom_of_its_element": {"Sr 4d": 0.73, "Zn 3d": 0.006}}, "structure": {"cell": {"a": 5.685, "b": 10.893, "c": 8.36}, "sites": [["Sr", "8f", 0, 0.1651, 0.403], ["Zn", "4a", 0, 0, 0], ["Zn", "8e", 0.25, 0.42, 0.25]], "relaxed_in": "r²SCAN", "starting_structure": "a calculated one from the Alexandria database"}, "ground_state": {"method": "r²SCAN", "program": "our DFT code", "energy_above_hull_meV_per_atom": 28, "magnetic_order": "none"}, "notes_on_the_results": {"notes": ["Within 1.5 eV of the Fermi level the density of states, per eV and atom and averaged over about 0.1 eV, is highest (0.81) at +0.85 eV. Within 1.5 eV of the Fermi level it is lowest (0.22) at the lower end of that range.", "The rest of the states lies in shells that aren't named, such as most elements' outer s, or in no orbital, as between the atoms. At the Fermi level it is so large that the named shells are a poor description. Most metals' empty p shells aren't projected on, so their neighbours' counts and shares take in part of that weight.", "The remaining notes are on the crystal's structure and ground state.", "Another structure of this formula, one from Alexandria in space group Cmcm, lies 26 meV per atom below the crystal."]}, "run_times": {"this_property": ["Our DFT code, r²SCAN single point with density of states, 2 runs (10 atoms, 245 k-points, 1,352-point k-mesh for the density of states): 47 to 56 s each on 16 vCPUs (Intel Xeon).", "Of these, the runs added for the analysis of the shells (methods run: r²SCAN) used 13 vCPU-minutes.", "Of these, the runs added for the analysis of the Fermi level (methods run: r²SCAN) used 15 vCPU-minutes.", "A calculation may also rest on runs that weren't added for it."]}}